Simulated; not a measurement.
{"formula": "NaMgCoH6", "space_group": "F-43m", "property": "relaxed structure and formation energy", "method": {"name": "r²SCAN", "program": "dft", "known_error": "On compounds other than oxides and halides in our tests, it missed measured formation enthalpies by 0.06 eV per atom and volumes by 1.6% on average. Its competing phases and elements may have used any of our builds. Put on one zero, their energies agreed within 0.13 meV per atom in nine of ten, but about one magnetic run in fifty ended in another state."}, "notes": ["A learned potential took the relaxation's first steps, and DFT finished it. No distortion of lower symmetry was looked for, except any that an order of spins or orbitals brings, so the crystal may be unstable against one.", "The hull is built from a list of measured and predicted phases of these elements, in the same method. Most of those were relaxed by a learned potential and then loosely by DFT, which in a few left the potential's cell as it was.", "In our tests the cohesive energies of 22 transition metals missed by 0.4 eV per atom on average, and a compound carries its elements' errors in proportion.", "The formation energy leaves out zero-point energy, which matters with so much hydrogen.", "Our list of phases has no other structure of this formula, so none was compared.", "The gap in r²SCAN is typically 20 to 30% too narrow, by our tests."], "values": {"formation_energy_eV_per_atom": -0.297, "energy_above_hull_meV_per_atom": 0, "cohesive_energy_eV_per_atom": 2.69, "band_gap_eV": 2.73, "gap_is_direct": true, "least_direct_gap_eV": 2.73, "density_g_per_cm3": 2.64, "volume_Å3_per_atom": 7.85, "magnetic_order": "none", "dimensions_of_bonding": 3, "is_polar": false, "nearest_neighbours_Å": {"Co–H": 1.52, "Mg–H": 2.32, "Na–H": 2.32}, "neighbours": {"Na": "12 H at 2.32 Å [NaH₁₂ cuboctahedron]", "Mg": "12 H at 2.32 Å [MgH₁₂ cuboctahedron]", "Co": "6 H at 1.52 Å [CoH₆ octahedron]", "H": "1 Co at 1.52 Å, 2 Na at 2.32 Å and 2 Mg at 2.32 Å"}, "shortest_distances_of_other_pairs_Å": {"Na–Co": 2.84, "Mg–Co": 2.84, "Na–Mg": 3.28}, "lowest_mixture_of_other_formulas": [{"formula": "Mg3Co2H12", "space_group": "P-4m2", "share_of_atoms": 0.63, "formation_energy_eV_per_atom": -0.256, "structure_is_from": "our own calculations"}, {"formula": "Na3CoH6", "space_group": "Pnma", "share_of_atoms": 0.37, "formation_energy_eV_per_atom": -0.31, "structure_is_from": "OQMD"}], "energy_above_that_mixture_meV_per_atom": -21}, "structure": {"cell": {"a": 6.561}, "sites": [["Na", "4a", 0, 0, 0], ["Mg", "4b", 0.5, 0.5, 0.5], ["Co", "4c", 0.25, 0.25, 0.25], ["H", "24g", 0.0189, 0.25, 0.25]], "relaxed_in": "r²SCAN", "before_relaxation": {"source": "a calculated one, made by putting other elements into a structure from the Materials Project or the Crystallography Open Database and relaxing it with the learned potential PET-OMat", "space_group": "F-43m", "cell": {"a": 6.61}, "sites": [["Na", "4a", 0, 0, 0], ["Mg", "4b", 0.5, 0.5, 0.5], ["Co", "4c", 0.25, 0.25, 0.25], ["H", "24g", 0.0182, 0.25, 0.25]]}}, "notes_on_the_results": {"notes": ["Through its 12 H, Na shares faces with 6 Mg and 4 Co, and corners with 12 Na. Through its 12 H, Mg shares faces with 6 Na and 4 Co, and corners with 12 Mg. Through its 6 H, Co shares faces with 4 Na and 4 Mg.", "The formation energy is relative to bcc Na, hcp Mg, ferromagnetic fcc Co (lower in r²SCAN than its usual form) and H₂ molecules.", "The relaxed crystal is itself among the listed phases, one from our own calculations.", "No moments survive from a start with parallel spins.", "The band gap is direct, at X."]}, "run_times": {"relaxation_and_ground_state": ["r²SCAN single point, 2 runs (9 atoms): 5 s (5×5×5 k-mesh, spin-polarised) and 5 s (8×8×8 k-mesh) on 4 vCPUs (Intel Xeon).", "r²SCAN relaxation (9 atoms, 5×5×5 k-mesh, 6 steps): 9 s on 4 vCPUs (Intel Xeon).", "r²SCAN single point with band energies, 3 runs (9 atoms, 5×5×5 k-mesh): from 4 s to 5 s (both of those: bands at 11 k-points) on 4 vCPUs (AMD EPYC), summing to 14 s.", "Together these used 2.2 vCPU-minutes."]}}